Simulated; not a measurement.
{"formula": "TmPdAs", "space_group": "Pnma", "property": "band gap", "method": {"name": "HSE06, without phonons or spin–orbit coupling", "program": "our DFT code", "known_error": "In our tests HSE06 closed several narrow gaps, of up to 0.3 eV, and an optical one of 0.75 eV. A zero can also be false where the real crystal has a lower symmetry."}, "notes": ["The remaining notes are on the crystal's structure and ground state.", "Tm is calculated as trivalent, with its 4f electrons held in the core, so their moment and levels are left out. Its PAW file is pslibrary's, regenerated with an added f projector that was set by agreement with VASP."], "caution": "The crystal's structure or ground state is in some doubt; see the notes after the results.", "values": {"band_gap_eV": 0.0}, "structure": {"cell": {"a": 6.972, "b": 4.054, "c": 7.869}, "sites": [["Tm", "4c", 0.035, 0.25, 0.1924], ["Pd", "4c", 0.1399, 0.25, 0.5634], ["As", "4c", 0.2426, 0.25, 0.8791]], "relaxed_in": "r²SCAN", "starting_structure": "a calculated one from the Materials Project"}, "ground_state": {"method": "r²SCAN", "program": "our DFT code", "energy_above_hull_meV_per_atom": 8, "band_gap_eV": 0.0, "magnetic_order_without_4f_moments": "none"}, "notes_on_the_results": {"notes": ["The bands touch, cross or nearly do, so any gap is under 0.05 eV.", "The band edges aren't followed once the gap has closed, so how far the bands overlap or have crossed is unknown.", "The remaining notes are on the crystal's structure and ground state.", "Learned potentials relaxed some other structures of this formula and put them higher, and DFT didn't calculate them, so one may still be lower.", "The ground state's bands, in r²SCAN, touch or overlap only slightly, and that functional can close a real gap."]}, "run_times": {"this_property": ["Our DFT code, HSE06 single point with band energies (12 atoms, 72 k-points, bands at 9 k-points): 5.3 min on 16 vCPUs (AMD EPYC)."]}}